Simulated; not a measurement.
{"formula": "CsHgTe", "space_group": "Immm", "property": "relaxed structure and formation energy", "method": {"name": "r²SCAN+rVV10", "program": "our DFT code"}, "notes": ["A learned potential took the relaxation's first steps, and DFT finished it. No distortion of lower symmetry was looked for, except any that an order of spins or orbitals brings, so the crystal may be unstable against one.", "The values with spin–orbit coupling rest on a further run, with no atom moved. All the others leave it out. In our tests on six compounds, our DFT code and VASP differed by 0.01 eV per atom on average in the coupling's effect on the formation energy.", "The hull is built from a list of measured and predicted phases of these elements, in the same method. Most of those were relaxed by a learned potential and then loosely by DFT, which in a few left the potential's cell as it was.", "The formation energy is relative to bcc Cs, solid Hg and trigonal Te.", "Our list of phases has no other structure of this formula, so none was compared.", "Without spin–orbit coupling, a narrow gap in r²SCAN+rVV10 of a compound of Sb, Te, Hg or Tl can be too wide as well as too narrow."], "values": {"formation_energy_eV_per_atom": -0.776, "energy_above_hull_meV_per_atom": 20, "cohesive_energy_eV_per_atom": 2.12, "band_gap_eV": 0.73, "gap_is_direct": true, "least_direct_gap_eV": 0.73, "density_g_per_cm3": 6.39, "volume_Å3_per_atom": 39.93, "magnetic_order": "none", "formation_energy_with_spin_orbit_eV_per_atom": -0.789, "band_gap_with_spin_orbit_eV": 0.7, "least_direct_gap_with_spin_orbit_eV": 0.7, "dimensions_of_bonding": 3, "is_polar": false, "nearest_neighbours_Å": {"Hg–Hg": 2.73, "Hg–Te": 2.85, "Cs–Hg": 3.85}, "neighbours": {"Cs": "4 Hg at 3.85 Å, 6 Te (4 at 3.89 and 2 at 4.06 Å) and 1 Cs at 4.28 Å [distorted CsTe₆ trigonal prism]", "Hg": "1 Hg at 2.73 Å, 2 Te at 2.85 Å and 4 Cs at 3.85 Å", "Te": "2 Hg at 2.85 Å (110° apart) and 6 Cs (4 at 3.89 and 2 at 4.06 Å)"}, "lowest_mixture_of_other_formulas": [{"formula": "Cs2HgTe2", "space_group": "Ibam", "share_of_atoms": 0.833, "formation_energy_eV_per_atom": -0.955, "structure_is_from": "our own calculations"}, {"formula": "Hg", "share_of_atoms": 0.167}], "energy_above_that_mixture_meV_per_atom": 20}, "structure": {"cell": {"a": 4.674, "b": 9.741, "c": 10.523}, "sites": [["Cs", "4g", 0, 0.2195, 0], ["Hg", "4i", 0, 0, 0.3702], ["Te", "4j", 0.5, 0, 0.2147]], "relaxed_in": "r²SCAN+rVV10", "before_relaxation": {"source": "a calculated one from the Open Quantum Materials Database", "space_group": "Immm", "cell": {"a": 4.745, "b": 10.367, "c": 10.558}, "sites": [["Cs", "4g", 0, 0.2201, 0], ["Hg", "4i", 0, 0, 0.368], ["Te", "4j", 0.5, 0, 0.2121]]}}, "notes_on_the_results": {"notes": ["The relaxed crystal is itself among the listed phases, one from OQMD.", "No moments survive from a start with parallel spins.", "The band gap is direct, at a point near k = (0, 0.03, 0.53). Here k is in the reciprocal axes of the conventional cell."], "on_the_method": {"known_error": "On compounds with a large volume per atom in our tests, it missed measured formation enthalpies by 0.06 eV per atom and volumes by 1.7% on average. Its competing phases and elements may have used any of our builds. Put on one zero, their energies agreed within 0.13 meV per atom in nine of ten, but about one magnetic run in fifty ended in another state."}}, "run_times": {"relaxation_and_ground_state": ["The learned potential PET-MAD, first guess at the structure, which DFT may not use (6 atoms): 11 s on 4 vCPUs (Intel Xeon).", "Our DFT code, r²SCAN+rVV10 single point, 2 runs (6 atoms): 6 s (48 k-points) and 9 s (45 k-points, spin-polarised) on 4 vCPUs (Intel Xeon 6975P-C).", "Our DFT code, r²SCAN+rVV10 relaxation, 2 runs (6 atoms): 16 s (81 k-points, 7 steps) and 20 s (160 k-points, 6 steps) on 4 vCPUs (Intel Xeon).", "Our DFT code, r²SCAN+rVV10 single point with band energies, 3 runs (6 atoms, 135 k-points): from 9 s (bands at 17 k-points) to 13 s (bands at 118 k-points) on 4 vCPUs, summing to 34 s.", "Our DFT code, r²SCAN+rVV10 single point with band energies (6 atoms, 135 k-points, bands at 51 k-points): 6 s on 16 vCPUs (AMD EPYC).", "Our DFT code, r²SCAN+rVV10+SOC single point with band energies (6 atoms, 48 k-points, bands at 11 k-points): 19 s on 4 vCPUs (Intel Xeon 6975P-C).", "Together these used 9.3 vCPU-minutes."]}}